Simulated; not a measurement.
{"formula": "Ba3P6O6N8", "space_group": "P-3", "property": "lattice thermal conductivity", "of": {"temperature_K": 600}, "method": {"name": "the phonons' Boltzmann equation with three-phonon, four-phonon and isotope scattering, and wave-like tunnelling between branches, on forces from r²SCAN", "program": "The DFT code, phono3py 4.13 and FourPhonon 1.3, with our own scripts for the force constants", "known_error": "In our test of r²SCAN near 300 K on 44 crystals that are bonded in three dimensions, it lay typically 13% above single crystals' measured values and 50% above polycrystals', and one in ten was off by a factor of 2."}, "notes": ["The conductivity is a mean over directions, for the perfect lattice as it is at 0 K, whether or not that survives to this temperature.", "The force constants were fitted to the forces in 62 randomly displaced supercells, with Born charges found by perturbation theory with r²SCAN.", "The strongest bonds set the cubic forces' share, which says little of a loosely held atom.", "The carriers' medians are weighted by the heat that each mode carries, and that of the free path needn't be the product of the other two. These medians follow whichever modes still carry the heat, so more scattering can raise them.", "Branches are counted from the lowest at each wavevector.", "The phonons' mesh has 343 wavevectors, and a listed mode's share of the heat is that of all its equivalent wavevectors together. The modes nearest Γ also stand for the longer waves that the mesh misses, so their shares, and those of the lowest frequencies, depend on the mesh.", "Tunnelling between branches is in the conductivity, and is left out of the shares of the heat and of the medians.", "The grains' walls are taken to scatter every phonon. The values by axis within one grain have the bulk crystal's tunnelling.", "An element's sites are numbered in the order in which the structure lists them.", "Wavevectors q are in the reciprocal axes of the conventional cell.", "The remaining notes are on the crystal's structure and ground state.", "The gap in r²SCAN is typically 20 to 30% too narrow, by our tests."], "structure": {"cell": {"a": 7.419, "c": 6.333}, "sites": [["Ba", "1a", 0, 0, 0], ["Ba", "2d", "1/3", "2/3", 0.1146], ["P", "6g", 0.1763, 0.4002, 0.6027], ["O", "6g", 0.0772, 0.3679, 0.8211], ["N", "2d", "1/3", "2/3", 0.5724], ["N", "6g", 0.0229, 0.3283, 0.4019]], "relaxed_in": "r²SCAN", "starting_structure": "a measured one from the Crystallography Open Database"}, "values": {"conductivity_W_per_m_K": 2.5, "conductivity_by_axis_W_per_m_K": {"a": 2.9, "b": 2.9, "c": 1.6}, "isotopically_pure_conductivity_W_per_m_K": 2.5, "conductivity_in_100_nm_grains_W_per_m_K": 2.1, "conductivity_by_axis_within_one_100_nm_grain_W_per_m_K": {"a": 2.5, "b": 2.5, "c": 1.2}, "frequency_below_which_heat_is_carried_in_100_nm_grains_cm-1": {"50%": 92, "90%": 588}, "percent_of_heat_by_the_lowest_three_branches_in_100_nm_grains": 42, "lattice_thermal_diffusivity_mm2_per_s": 0.92, "isochoric_heat_capacity_MJ_per_m3_K": 2.67, "heat_carriers": {"median_free_path_nm": 6.1, "median_speed_km_per_s": 2.6, "median_lifetime_ps": 3.7, "percent_of_heat_capacity_that_carries_half_the_heat": 1.4}, "frequency_below_which_heat_is_carried_cm-1": {"50%": 70, "90%": 545}, "percent_of_heat_by_frequency_cm-1": {"0 to 100": 61, "100 to 200": 11, "200 to 300": 6, "300 to 400": 5, "400 to 500": 4, "500 to 600": 5, "600 to 700": 2, "700 to 800": 1, "over 800": 4}, "percent_of_heat_by_branch": {"1": 14, "2": 18, "3": 19, "4": 3, "5": 2, "6": 4, "7 to 69": 39}, "modes_that_carry_the_most_heat": [{"branch": 3, "at": "q = (1/7, 0, 0)", "equivalent_wavevectors": 6, "frequency_cm-1": 50, "speed_km_per_s": 6.0, "lifetime_ps": 9.9, "percent_of_heat": 7.4}, {"branch": 2, "at": "q = (1/7, 0, 0)", "equivalent_wavevectors": 6, "frequency_cm-1": 31, "speed_km_per_s": 3.9, "lifetime_ps": 16, "percent_of_heat": 5.1}, {"branch": 3, "at": "q = (0, 0, 1/7)", "equivalent_wavevectors": 2, "frequency_cm-1": 42, "speed_km_per_s": 5.2, "lifetime_ps": 22, "percent_of_heat": 4.7}, {"branch": 1, "at": "q = (1/7, 0, 0)", "equivalent_wavevectors": 6, "frequency_cm-1": 22, "speed_km_per_s": 3.1, "lifetime_ps": 17, "percent_of_heat": 3.4}, {"branch": 2, "at": "q = (1/7, 0, 1/7)", "equivalent_wavevectors": 6, "frequency_cm-1": 37, "speed_km_per_s": 3.2, "lifetime_ps": 15, "percent_of_heat": 2.9}, {"branch": 1, "at": "q = (0, 1/7, 1/7)", "equivalent_wavevectors": 6, "frequency_cm-1": 39, "speed_km_per_s": 3.0, "lifetime_ps": 15, "percent_of_heat": 2.6}, {"branch": 3, "at": "q = (0, 1/7, 1/7)", "equivalent_wavevectors": 6, "frequency_cm-1": 56, "speed_km_per_s": 4.6, "lifetime_ps": 6.0, "percent_of_heat": 2.5}, {"branch": 3, "at": "q = (1/7, 0, 1/7)", "equivalent_wavevectors": 6, "frequency_cm-1": 63, "speed_km_per_s": 5.0, "lifetime_ps": 4.7, "percent_of_heat": 2.3}], "heat_capacity_weighted_anharmonic_linewidth_percent_of_frequency": 2.3, "cubic_forces_at_classical_thermal_displacements_percent_of_harmonic": 18, "four_phonon_percent_of_heat_carrying_phonons_scattering": 11, "tunnelling_percent_of_conductivity": 19}, "ground_state": {"method": "r²SCAN", "program": "dft", "energy_above_hull_meV_per_atom": 0, "magnetic_order": "none"}, "notes_on_the_results": {"notes": ["The conductivity would be 11% higher without four-phonon scattering, and unchanged in the relaxation-time approximation.", "Our own correction for the longest sound waves, which phono3py's mesh samples poorly, gives 12% of the conductivity.", "Tunnelling isn't calculated again for the mean values without four-phonon scattering, with one isotope of each element and in grains, but is held at 0.46 W/(m K).", "By the fitted force constants, the lowest optical mode at Γ is 64 cm⁻¹, moving the atoms mostly along c, with 90% of its kinetic energy on Ba (78% on Ba1 and 13% on Ba2); and the lowest mode of the waves that double the cell, at M, is 58 cm⁻¹, moving the atoms mostly along c, with 95% of its kinetic energy on Ba (92% on Ba1).", "A separate calculation of its harmonic spectrum, by frozen waves, found no imaginary mode at its own wavevectors."]}, "run_times": {"this_property": ["Drawing of randomly displaced supercells: 2 s on 4 vCPUs (AMD EPYC).", "r²SCAN single point, 50 runs: from 7 s (115 atoms, 2 k-points) to 24 s (115 atoms, 2×2×2 k-mesh) on 16 vCPUs (AMD EPYC), summing to 11 min.", "r²SCAN single point, 16 runs: from 14 s (69 atoms, 2 k-points) to 32 s (69 atoms, 4 k-points) on 4 vCPUs (AMD EPYC), summing to 5.6 min.", "r²SCAN DFPT permittivity and Born charges with their ground state (23 atoms, 36 k-points, further k-points of its own for the field's response): 14 s on 16 vCPUs (AMD EPYC).", "phono3py and FourPhonon, phonon Boltzmann transport with three-phonon scattering and randomly sampled four-phonon processes, after a fit of force constants to given forces (23 atoms, 343 three-phonon q-points): 3.6 min on 16 vCPUs (Intel Xeon).", "Together these used 4.3 vCPU-hours."]}}